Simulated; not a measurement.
{"subject": "a clean grain boundary", "material": "Rh (fcc)", "boundary": "Σ77 (645)[11-2] symmetric tilt boundary", "method": "Plane-wave PAW DFT in our DFT code, at 0 K, without vibrations or spin–orbit coupling. The cell is a periodic bicrystal of 106 atoms, with two equivalent boundaries about 12 Å apart. r²SCAN relaxed its atoms (to 0.01 eV/Å, from a shaken start in place of the program's test for saddles) and its third vector, with the other two held at r²SCAN's bulk lattice. The boundary's energy is the bicrystal's excess over the perfect crystal, on the same k-points in the plane. The work of separation is the energy to part one boundary into two faces in the same repeat, so it has no plastic work and no larger reconstruction. The faces are as the cut leaves them, and may keep part of the boundary. r²SCAN relaxed the faces on a coarser mesh, and their energy is on the bicrystal's. The values in PBEsol and RPBE are single points on r²SCAN's structures, scaled evenly to each method's own bulk volume. The bicrystal's mesh has 56 k-points, a Gaussian smearing of 0.15 eV is extrapolated to none, and the smooth cutoff's middle is 450 eV in r²SCAN, 450 eV in PBEsol and 450 eV in RPBE. The search for lower electronic states was on for these energies.", "search": "Potentials only proposed the structures. 3,347 trials, many with annealing, varied the grains' slide and the boundary's number of atoms, in repeats of up to 2 coincidence cells. Most ran on the learned potential NEP89, and the learned potential PET-MAD ranked the best. The first two searches, which were independent, ended on the same energy. r²SCAN relaxed 4 candidates, and this is the lowest that ended soundly, or the simplest within 0.003 J/m² plus 0.7% of it. The cut is the weakest that the potential found among 105 flat and wavy ones.", "lab_check": "This sort missed its lab check, of clean boundaries in metals. The median of three of our higher-energy boundaries stood for a polycrystal. The energies were measured hot, and ours are at 0 K. Works of separation are unchecked.", "our_tests": "These are of samples from all our crystals. Of 62 boundaries searched again, about three times as long and from other seeds, 4 fell by 3 to 5% in energy and no other by over 1%. In 30, grains 1.7 times as thick changed the energy by 1.3% on average (at most 6.5%), and the excess volume by 0.03 Å (10% of its mean). Relaxing 13 again, with no symmetry and the program's own tolerances and test for saddles, left 12 within 0.5%, while one grain of the other transformed. On six, VASP's r²SCAN was within 3% of our DFT code's in the work of separation, and in the energy within 4%, or 0.003 J/m² for a twin of 0.02.", "geometry": {"relation": "The upper grain is the lower one turned by 180° about the boundary's normal.", "disorientation_deg": 55.1, "lower_grain's_directions": {"x": "[11-2]", "y": "[-13 17 2]"}, "r²SCAN_lattice_constants_A": [3.801, 3.801, 3.801], "in_series": ["symmetric tilt about [11-2], at 161.4° (the tilt angle, which is 0° on (1-10))"]}, "boundary_energy_J_m2": {"r²SCAN": 1.274, "PBEsol": 1.399, "RPBE": 1.142}, "work_of_separation_J_m2": {"r²SCAN": 3.67, "PBEsol": 3.97, "RPBE": 2.86}, "agreement": "The methods agree on the sign of the boundary's energy, and span 20% of r²SCAN's value. The methods agree on the sign of the work of separation, and span 30% of r²SCAN's value.", "r²SCAN_form": {"about": "A bond joins atoms within 3.24 Å. An atom is disturbed if its nearest shells, of twelve or more atoms, lie, as a root mean square, over a tenth of the shortest bond from their places in either grain. A hole's radius is the distance from its middle to the nearest nucleus. Counts are for one boundary.", "excess_volume_A3_per_A2": 0.22, "repeat_in_coincidence_cells": 1, "repeat's_area_A2": 63.4, "the_boundary's_plane_is": "a glide plane", "disturbed_atoms_per_nm2": 34.7, "net_bonds_missing_per_nm2": 12.6, "bonds_cut_in_separation_per_nm2": 41.0, "shortest_distances_A": {"bicrystal": {"Rh–Rh": 2.45}, "bulk": {"Rh–Rh": 2.69}}, "roomiest_hole's_radius_A": {"bicrystal": 2.21, "bulk": 1.9}}, "r²SCAN_sites": {"about": "The 11 most disturbed of the boundary's unlike sites, and then the bulk's.", "columns": ["element", "height_over_the_boundary_A", "in_each_repeat", "bonds", "shortest_bond_A", "mean_bond_A", "voronoi_volume_A3", "bader_charge_e"], "rows": [["Rh", 0.49, 2, 9, 2.45, 2.55, 13.5, 0.0], ["Rh", 1.69, 2, 12, 2.64, 2.78, 15.3, 0.0], ["Rh", 1.41, 2, 11, 2.51, 2.67, 14.1, -0.02], ["Rh", 1.68, 2, 12, 2.63, 2.72, 14.2, -0.02], ["Rh", 1.62, 2, 12, 2.54, 2.69, 13.7, -0.02], ["Rh", 2.14, 2, 11, 2.53, 2.7, 14.7, -0.01], ["Rh", 1.07, 2, 11, 2.45, 2.71, 14.7, 0.0], ["Rh", 0.54, 2, 11, 2.58, 2.65, 13.9, 0.02], ["Rh", 2.44, 2, 11, 2.54, 2.66, 14.1, -0.01], ["Rh", 0.62, 2, 12, 2.6, 2.79, 15.5, 0.01], ["Rh", 0.59, 2, 12, 2.58, 2.7, 13.9, -0.01], ["Rh", "bulk", null, 12, 2.69, 2.69, 13.7, 0.0]]}, "r²SCAN_other_forms": [{"repeat_in_coincidence_cells": 1, "boundary_energy_J_m2": 1.328, "excess_volume_A3_per_A2": 0.23}, {"repeat_in_coincidence_cells": 2, "boundary_energy_J_m2": 1.369, "excess_volume_A3_per_A2": 0.25}], "r²SCAN_structure": {"about": "The relaxed bicrystal, in Cartesian Å. One boundary lies at z = 11.70, and the other at about 0.", "cell": [[4.655, 0.0, 0.0], [1.552, 13.615, 0.0], [0.0, 0.0, 23.403]], "atoms": ["Rh 1.96 10.60 0.49", "Rh 4.28 9.36 0.54", "Rh 1.95 8.02 0.59", "Rh 4.31 6.64 0.62", "Rh 2.03 5.48 1.07", "Rh 4.21 4.08 1.41", "Rh 1.98 2.62 1.62", "Rh 4.30 1.31 1.68", "Rh 3.51 13.55 1.69", "Rh 5.81 12.34 2.14", "Rh 3.51 11.02 2.44", "Rh 1.14 9.66 2.69", "Rh 3.48 8.33 2.82", "Rh 1.15 7.03 3.00", "Rh 3.50 5.72 3.27", "Rh 1.18 4.38 3.47", "Rh 3.49 3.04 3.72", "Rh 1.15 1.71 3.90", "Rh 3.48 0.40 4.07", "Rh 2.72 12.71 4.30", "Rh 5.05 11.37 4.57", "Rh 2.71 10.02 4.78", "Rh 5.02 8.68 5.01", "Rh 2.71 7.37 5.24", "Rh 5.06 6.06 5.42", "Rh 2.72 4.74 5.63", "Rh 0.39 3.40 5.85", "Rh 2.71 2.07 6.07", "Rh 0.37 0.75 6.28", "Rh 4.27 13.05 6.46", "Rh 1.96 11.74 6.69", "Rh 4.27 10.40 6.92", "Rh 1.93 9.06 7.13", "Rh 4.26 7.71 7.41", "Rh 1.95 6.41 7.63", "Rh 4.28 5.10 7.80", "Rh 1.94 3.76 7.98", "Rh 4.26 2.42 8.23", "Rh 1.93 1.09 8.43", "Rh 5.83 13.40 8.70", "Rh 3.50 12.09 8.88", "Rh 5.84 10.76 9.01", "Rh 3.47 9.40 9.26", "Rh 1.18 8.09 9.56", "Rh 3.48 6.88 10.02", "Rh 1.13 5.50 10.02", "Rh 3.46 4.19 10.08", "Rh 1.22 2.73 10.29", "Rh 3.40 1.33 10.63", "Rh 1.12 0.17 11.08", "Rh 5.04 12.41 11.11", "Rh 2.70 11.06 11.17", "Rh 5.03 9.82 11.22", "Rh 4.25 3.02 12.19", "Rh 1.93 4.25 12.24", "Rh 4.26 5.60 12.29", "Rh 1.90 6.97 12.32", "Rh 4.18 8.13 12.78", "Rh 1.99 9.53 13.11", "Rh 4.23 11.00 13.32", "Rh 1.90 12.31 13.38", "Rh 2.70 0.07 13.39", "Rh 0.40 1.28 13.84", "Rh 2.69 2.59 14.15", "Rh 5.06 3.96 14.39", "Rh 2.73 5.28 14.52", "Rh 5.05 6.59 14.70", "Rh 2.70 7.90 14.97", "Rh 5.03 9.23 15.17", "Rh 2.71 10.57 15.42", "Rh 5.05 11.91 15.61", "Rh 2.73 13.21 15.78", "Rh 3.49 0.91 16.00", "Rh 1.16 2.25 16.27", "Rh 3.49 3.59 16.49", "Rh 1.18 4.93 16.71", "Rh 3.49 6.24 16.94", "Rh 1.15 7.55 17.12", "Rh 3.48 8.88 17.33", "Rh 1.16 10.21 17.55", "Rh 3.50 11.54 17.77", "Rh 5.83 12.87 17.98", "Rh 1.94 0.57 18.17", "Rh 4.25 1.87 18.40", "Rh 1.94 3.21 18.62", "Rh 4.27 4.56 18.83", "Rh 1.94 5.90 19.11", "Rh 4.25 7.21 19.33", "Rh 1.93 8.52 19.50", "Rh 4.27 9.85 19.68", "Rh 1.95 11.19 19.93", "Rh 4.28 12.53 20.13", "Rh 0.38 0.22 20.40", "Rh 2.70 1.52 20.58", "Rh 0.37 2.85 20.71", "Rh 2.74 4.21 20.96", "Rh 5.03 5.53 21.27", "Rh 2.73 6.74 21.72", "Rh 5.08 8.12 21.72", "Rh 2.75 9.42 21.79", "Rh 4.99 10.89 21.99", "Rh 2.80 12.29 22.33", "Rh 5.09 13.45 22.79", "Rh 1.17 1.21 22.81", "Rh 3.50 2.56 22.87", "Rh 1.18 3.79 22.92"]}, "notes_on_the_results": {"doubts": ["In r²SCAN the cleaved cell is spin-polarised."]}, "run_times": ["search for the boundary's low forms, on the learned potential NEP89 (in LAMMPS) and the learned potential PET-MAD, 2 runs: 1,229 to 1,301 s each on 16 vCPUs (AMD EPYC).", "r²SCAN relaxation of the bulk, in our DFT code (1 atoms): 15 s on 16 vCPUs (AMD EPYC).", "r²SCAN relaxation of one form of the boundary, with single points of it and of the perfect crystal, in our DFT code, 3 runs (106 to 108 atoms): 513 to 798 s each on 16 vCPUs (AMD EPYC).", "r²SCAN relaxation of one form of the boundary, with single points of it and of the perfect crystal, in our DFT code (220 atoms): 896 s on 32 vCPUs (Intel Xeon).", "r²SCAN single points of the bicrystal and the perfect crystal, in our DFT code, 3 runs (106 to 220 atoms): 990 to 2,755 s each on 32 vCPUs (AMD EPYC, Intel Xeon).", "search for the weakest cut, on the learned potential PET-MAD (106 atoms): 191 s on 16 vCPUs (AMD EPYC).", "r²SCAN relaxation and single point of the cleaved cell, in our DFT code (106 atoms): 7,829 s on 32 vCPUs (AMD EPYC).", "PBEsol relaxation of the bulk, in our DFT code (1 atoms): 12 s on 16 vCPUs (AMD EPYC).", "PBEsol single points of the bicrystal and the perfect crystal, in our DFT code (106 atoms): 617 s on 16 vCPUs (AMD EPYC).", "PBEsol single point of the cleaved cell, in our DFT code (106 atoms): 736 s on 32 vCPUs (AMD EPYC).", "RPBE relaxation of the bulk, in our DFT code (1 atoms): 13 s on 16 vCPUs (AMD EPYC).", "RPBE single points of the bicrystal and the perfect crystal, in our DFT code (106 atoms): 882 s on 16 vCPUs (AMD EPYC).", "RPBE single point of the cleaved cell, in our DFT code (106 atoms): 858 s on 32 vCPUs (AMD EPYC).", "r²SCAN single points of the bicrystal and the perfect crystal, in our DFT code, in which at least one calculation stopped for want of memory: 4,436 s on 32 vCPUs (Intel Xeon)."]}